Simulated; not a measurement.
{"material": "Re on 6H-SiC(000-1)", "family": "contacts to silicon carbide", "design": {"semiconductor": "6H-SiC", "face": "(000-1)", "contact": "Re"}, "name": "Re on 6H-SiC(000-1)", "semiconductor": "6H-SiC", "semiconductor_face": "(000-1)", "contact": "Re", "contact_structure": "hcp", "contact_space_group": "P6_3/mmc", "spin": "none, so any magnetic order is left out", "terminating_element": null, "segregated_element": null, "method": "Periodic cells of alternating semiconductor and contact, each with two interfaces and its own orientation of the contact, which takes the strain. The learned potential PET-MAD chose each cell's endings and arrangement. Our DFT code then relaxed all but the semiconductor's middle in r²SCAN (PAW, 480 eV). A barrier joins r²SCAN's Fermi level to the bulk's HSE06 band edges through the electrostatic potential in that middle, with spin–orbit coupling in the valence edge. It is the named face's, and the interface energy is the mean of that face's and the opposite one's. The interface energy is against the bulk semiconductor and the strained contact, whose strain energy is the learned potential's, at the chemical potentials given, which are in the middle of any range that is left free, and against the pure element for any added atoms. That with no reservoir has each cell at the potentials that favour it least, of those that the two crystals allow. A relaxation has settled once its forces are under 0.12 eV/Å and the next step promises under 0.03 eV, or once they are under 0.35 eV/Å and two steps have gained under 0.03 eV.", "check_against_measurements": {"summary": "This method failed its comparison with measurements on such contacts. Against 8 published barriers of cleanly laid or reacted contacts on bare 6H-SiC, it was 0.39 eV off (root mean square), and 0.18 eV too high on average. Seven more, on oxygen-covered 3C-SiC, were 0.71 eV too low. Over all 15, the difference between two contacts was 0.51 eV off, which is worse than the 0.41 eV of predicting none, and had the right sign in only 12 of 23 pairs that differ by 0.2 eV or more. Most compounds, and interface energies, are unchecked. The calculated gaps are 0.11 to 0.14 eV under the measured ones in Hara's thesis (Kyoto University). So these values are this method's, and aren't known to be a real contact's.", "properties": {}}, "notes": ["on this polar face the barrier is rough, as the potential's slope in the semiconductor's middle is followed in a straight line to the face", "every interface is clean and at 0 K; the search lets the outer 3 to 4 Å of each crystal mix, which for a reactive metal can take up most or all of the contact, as that may be only 11 Å thick", "the search is short and can miss the lowest arrangement, and the barriers have no image lowering or band bending", "the k-mesh is shifted to leave out the zone's centre, so states at a band's very edge aren't sampled; a negative barrier means that the Fermi level lies in the band, and its size is rough", "VASP supplied the band edges' small steps from the k-mesh to the true extrema, and the spin–orbit shift", "the search could add or remove outer atoms, so the element that meets the contact needn't be the one that usually ends this face"], "electron_barrier_eV": 1.03, "hole_barrier_eV": 1.88, "hse06_band_gap_eV": 2.91, "interface_energy_J_per_m2": 1.83, "interface_energy_with_no_reservoir_J_per_m2": 2.2, "values_are": "means over the cells", "cells_without_a_result": 0, "barrier_standard_error_eV": 0.16, "barrier_standard_error_is": "from these cells' scatter", "chemical_potentials_against_the_elements_eV": {"Si": -0.36, "C": -0.36, "Re": 0.0}, "cells": [{"contact_face": "(10-11)", "contact_strains_percent": [2.7, 0.0], "area_angstrom2": 57.4, "formula": "C57Re56Si63", "electron_barrier_eV": 0.75, "hole_barrier_eV": 2.16, "interface_energy_J_per_m2": 1.72, "rough_electron_barrier_at_the_opposite_face_eV": 1.24, "k_mesh": [6, 4, 1], "largest_force_eV_per_angstrom": 0.125, "relaxation_settled": true, "thickest_mixed_layer_angstrom": 0.1, "contact_atoms": 56, "contact_atoms_over_3.6_angstrom_from_the_semiconductors": 33, "structure_from_the_learned_potential": {"lattice_angstrom": [[4.615, 2.664, 0.0], [-7.692, 7.993, 0.0], [3.64, -0.906, 36.612]], "species": ["Re", "Re", "Re", "Re", "Re", "Re", "Re", "Re", "Re", "Re", "Re", "Re", "Re", "Re", "Re", "C", "Re", "Si", "Si", "Si", "Si", "Si", "Si", "Si", "C", "C", "C", "C", "C", "C", "C", "Si", "Si", "Si", "Si", "Si", "Si", "Si", "C", "C", "C", "C", "C", "C", "C", "Si", "Si", "Si", "Si", "Si", "Si", "Si", "C", "C", "C", "C", "C", "C", "C", "Si", "Si", "Si", "Si", "Si", "Si", "Si", "C", "C", "C", "C", "C", "C", "C", "Si", "Si", "Si", "Si", "Si", "Si", "Si", "C", "C", "C", "C", "C", "C", "C", "Si", "Si", "Si", "Si", "Si", "Si", "Si", "C", "C", "C", "C", "C", "C", "C", "Si", "Si", "Si", "Si", "Si", "Si", "Si", "C", "C", "C", "C", "C", "C", "C", "Si", "Si", "Si", "Si", "Si", "Si", "Si", "C", "C", "C", "C", "C", "C", "C", "Si", "Si", "Si", "Si", "Si", "Si", "Si", "Re", "Re", "Re", "Re", "Re", "Re", "Re", "Re", "Re", "Re", "Re", "Re", "Re", "Re", "Re", "Re", "Re", "Re", "Re", "Re", "Re", "Re", "Re", "Re", "Re", "Re", "Re", "Re", "Re", "Re", "Re", "Re", "Re", "Re", "Re", "Re", "Re", "Re", "Re", "Re"], "cartesian_positions_angstrom": [[-1.385, 7.135, -14.985], [-3.364, 9.138, -14.94], [2.388, 3.153, -14.85], [0.513, 5.137, -14.796], [-5.335, 7.19, -14.644], [-3.328, 5.16, -14.505], [0.436, 1.208, -14.496], [-1.473, 3.154, -14.401], [-3.167, 7.297, -12.893], [-5.104, 9.35, -12.863], [-1.257, 5.333, -12.819], [0.68, 3.359, -12.732], [-0.59, 7.934, -12.678], [-2.565, 9.992, -12.612], [3.296, 3.956, -12.435], [-5.154, 7.332, -12.428], [-3.23, 3.424, -12.342], [-1.51, 4.456, -10.466], [0.087, 1.813, -10.448], [-4.574, 9.747, -10.44], [1.515, 4.39, -10.419], [-3.06, 7.104, -10.421], [-0.078, 7.12, -10.372], [-6.158, 7.105, -10.297], [-3.094, 3.55, -9.86], [3.102, 3.56, -9.85], [-0.013, 3.552, -9.746], [1.563, 0.901, -9.738], [-1.565, 6.198, -9.717], [-4.608, 6.227, -9.718], [-3.078, 8.866, -9.698], [3.092, 3.563, -7.916], [-3.084, 3.552, -7.914], [0.002, 3.558, -7.872], [1.549, 0.897, -7.858], [-1.548, 6.211, -7.856], [-3.081, 8.879, -7.837], [-4.616, 6.216, -7.842], [-1.545, 2.669, -7.282], [1.551, 2.68, -7.266], [0.006, 5.332, -7.26], [-0.003, 0.014, -7.253], [-3.08, 5.312, -7.249], [-1.541, 7.989, -7.228], [-4.62, 7.992, -7.224], [-4.615, 7.993, -5.339], [-3.076, 5.321, -5.351], [-1.539, 7.992, -5.342], [-1.54, 2.666, -5.367], [0.005, 5.331, -5.358], [-0.002, 0.008, -5.353], [1.545, 2.671, -5.36], [1.538, 0.894, -4.72], [-4.612, 6.214, -4.715], [-3.077, 8.887, -4.716], [-3.074, 3.549, -4.721], [-1.537, 6.212, -4.721], [3.077, 3.559, -4.723], [-0.0, 3.552, -4.732], [1.538, 0.888, -2.831], [-4.615, 6.217, -2.831], [-3.077, 8.882, -2.831], [-3.077, 3.553, -2.831], [-1.538, 6.217, -2.831], [3.077, 3.553, -2.831], [0.0, 3.553, -2.831], [0.0, 1.776, -2.204], [-6.153, 7.105, -2.204], [-4.615, 9.77, -2.204], [0.0, 7.105, -2.204], [-3.077, 7.105, -2.204], [1.538, 4.441, -2.204], [-1.538, 4.441, -2.204], [0.0, 1.776, -0.317], [-6.153, 7.105, -0.317], [-4.615, 9.77, -0.317], [0.0, 7.105, -0.317], [-3.077, 7.105, -0.317], [1.538, 4.441, -0.317], [-1.538, 4.441, -0.317], [-4.615, 7.993, 0.307], [-3.077, 5.329, 0.307], [-1.538, 7.993, 0.307], [-1.538, 2.664, 0.307], [0.0, 5.329, 0.307], [0.0, 0.0, 0.307], [1.538, 2.664, 0.307], [-4.615, 7.993, 2.2], [-3.077, 5.329, 2.2], [-1.538, 7.993, 2.2], [-1.538, 2.664, 2.2], [0.0, 5.329, 2.2], [0.0, 0.0, 2.2], [1.538, 2.664, 2.2], [0.0, 1.776, 2.831], [-6.153, 7.105, 2.831], [-4.615, 9.77, 2.831], [0.0, 7.105, 2.831], [-3.077, 7.105, 2.831], [1.538, 4.441, 2.831], [-1.538, 4.441, 2.831], [-0.003, 1.767, 4.721], [-6.15, 7.109, 4.711], [-4.619, 9.76, 4.721], [0.009, 7.104, 4.698], [-3.073, 7.116, 4.703], [1.531, 4.428, 4.715], [-1.543, 4.443, 4.712], [1.534, 0.88, 5.384], [-4.608, 6.215, 5.322], [-3.066, 8.889, 5.354], [-3.077, 3.539, 5.342], [-1.534, 6.239, 5.328], [3.074, 3.538, 5.352], [-0.019, 3.544, 5.361], [-4.594, 6.212, 7.185], [-1.527, 6.267, 7.197], [3.066, 3.525, 7.228], [-3.079, 3.52, 7.218], [-3.042, 8.904, 7.236], [-0.053, 3.533, 7.246], [-6.164, 8.864, 7.289], [-3.046, 5.32, 7.761], [-4.563, 7.981, 7.809], [1.508, 2.665, 7.849], [-0.033, 5.34, 7.831], [-1.586, 2.605, 7.898], [-1.502, 8.049, 7.914], [4.593, 2.654, 7.942], [-2.76, 5.313, 9.579], [-4.332, 7.776, 9.631], [1.406, 2.91, 9.695], [-0.35, 5.357, 9.681], [-1.783, 2.301, 9.8], [-1.344, 8.352, 9.853], [4.514, 2.64, 9.88], [0.055, 1.966, 11.379], [-3.935, 6.03, 11.402], [-1.854, 4.036, 11.41], [-5.842, 8.007, 11.431], [-3.175, 8.686, 11.528], [0.821, 4.663, 11.572], [-1.245, 6.674, 11.59], [2.714, 2.684, 11.716], [-3.757, 4.134, 13.283], [-1.779, 2.169, 13.376], [-5.702, 6.15, 13.376], [0.123, 0.166, 13.443], [-2.987, 6.876, 13.738], [-4.912, 8.873, 13.747], [-1.024, 4.906, 13.747], [0.877, 2.888, 13.755], [-2.806, 9.006, 15.489], [2.97, 3.026, 15.48], [1.06, 5.03, 15.457], [-0.866, 7.023, 15.469], [-4.781, 7.054, 15.817], [1.016, 1.083, 15.848], [-0.91, 3.066, 15.822], [-2.855, 5.046, 15.785], [-4.584, 9.199, 17.58], [1.19, 3.21, 17.562], [-0.745, 5.198, 17.531], [-2.68, 7.182, 17.538], [-6.554, 7.256, 17.916], [-0.774, 1.246, 17.92], [-2.703, 3.229, 17.895], [-4.641, 5.249, 17.894], [1.323, 1.39, 19.684], [-0.583, 3.384, 19.634], [-2.536, 5.368, 19.582], [-4.448, 7.394, 19.645], [-3.741, 10.098, 20.025], [2.05, 4.055, 19.996], [0.119, 6.078, 19.959], [-1.815, 8.113, 19.972]]}, "structure_relaxed_in_r2scan": {"lattice_angstrom": [[4.615, 2.664, 0.0], [-7.692, 7.993, 0.0], [3.617, -0.926, 36.669]], "species": ["Re", "Re", "Re", "Re", "Re", "Re", "Re", "Re", "Re", "Re", "Re", "Re", "Re", "Re", "Re", "C", "Re", "Si", "Si", "Si", "Si", "Si", "Si", "Si", "C", "C", "C", "C", "C", "C", "C", "Si", "Si", "Si", "Si", "Si", "Si", "Si", "C", "C", "C", "C", "C", "C", "C", "Si", "Si", "Si", "Si", "Si", "Si", "Si", "C", "C", "C", "C", "C", "C", "C", "Si", "Si", "Si", "Si", "Si", "Si", "Si", "C", "C", "C", "C", "C", "C", "C", "Si", "Si", "Si", "Si", "Si", "Si", "Si", "C", "C", "C", "C", "C", "C", "C", "Si", "Si", "Si", "Si", "Si", "Si", "Si", "C", "C", "C", "C", "C", "C", "C", "Si", "Si", "Si", "Si", "Si", "Si", "Si", "C", "C", "C", "C", "C", "C", "C", "Si", "Si", "Si", "Si", "Si", "Si", "Si", "C", "C", "C", "C", "C", "C", "C", "Si", "Si", "Si", "Si", "Si", "Si", "Si", "Re", "Re", "Re", "Re", "Re", "Re", "Re", "Re", "Re", "Re", "Re", "Re", "Re", "Re", "Re", "Re", "Re", "Re", "Re", "Re", "Re", "Re", "Re", "Re", "Re", "Re", "Re", "Re", "Re", "Re", "Re", "Re", "Re", "Re", "Re", "Re", "Re", "Re", "Re", "Re"], "cartesian_positions_angstrom": [[-1.372, 7.171, -14.992], [-3.318, 9.169, -14.949], [2.415, 3.172, -14.878], [0.566, 5.195, -14.824], [-5.305, 7.204, -14.661], [-3.347, 5.183, -14.624], [0.449, 1.191, -14.583], [-1.439, 3.16, -14.541], [-3.154, 7.293, -12.914], [-5.098, 9.354, -12.91], [-1.329, 5.242, -12.917], [0.643, 3.338, -12.754], [-0.557, 7.885, -12.711], [-2.578, 9.987, -12.61], [3.275, 3.933, -12.539], [-5.156, 7.319, -12.489], [-3.236, 3.501, -12.386], [-1.507, 4.467, -10.459], [0.056, 1.793, -10.476], [-4.582, 9.747, -10.436], [1.524, 4.375, -10.443], [-3.062, 7.114, -10.422], [-0.072, 7.122, -10.366], [-6.166, 7.099, -10.292], [-3.086, 3.538, -9.854], [3.099, 3.546, -9.806], [-0.012, 3.544, -9.75], [1.553, 0.898, -9.743], [-1.56, 6.208, -9.708], [-4.612, 6.236, -9.715], [-3.079, 8.867, -9.69], [3.095, 3.559, -7.898], [-3.079, 3.549, -7.906], [0.004, 3.554, -7.875], [1.545, 0.898, -7.859], [-1.55, 6.211, -7.85], [-3.079, 8.878, -7.831], [-4.617, 6.22, -7.843], [-1.54, 2.667, -7.27], [1.551, 2.679, -7.254], [0.005, 5.33, -7.254], [0.003, 0.008, -7.236], [-3.083, 5.314, -7.241], [-1.538, 7.989, -7.217], [-4.62, 7.996, -7.215], [-4.619, 7.995, -5.335], [-3.078, 5.318, -5.348], [-1.537, 7.992, -5.338], [-1.543, 2.667, -5.363], [0.005, 5.329, -5.356], [0.0, 0.004, -5.347], [1.544, 2.672, -5.356], [1.536, 0.896, -4.715], [-4.611, 6.215, -4.711], [-3.076, 8.882, -4.712], [-3.077, 3.548, -4.715], [-1.539, 6.211, -4.718], [3.079, 3.559, -4.72], [-0.002, 3.551, -4.726], [1.538, 0.888, -2.831], [-4.615, 6.217, -2.831], [-3.077, 8.882, -2.831], [-3.077, 3.553, -2.831], [-1.538, 6.217, -2.831], [3.077, 3.553, -2.831], [0.0, 3.553, -2.831], [0.0, 1.776, -2.204], [-6.153, 7.105, -2.204], [-4.615, 9.77, -2.204], [0.0, 7.105, -2.204], [-3.077, 7.105, -2.204], [1.538, 4.441, -2.204], [-1.538, 4.441, -2.204], [0.0, 1.776, -0.317], [-6.153, 7.105, -0.317], [-4.615, 9.77, -0.317], [0.0, 7.105, -0.317], [-3.077, 7.105, -0.317], [1.538, 4.441, -0.317], [-1.538, 4.441, -0.317], [-4.615, 7.993, 0.307], [-3.077, 5.329, 0.307], [-1.538, 7.993, 0.307], [-1.538, 2.664, 0.307], [0.0, 5.329, 0.307], [0.0, 0.0, 0.307], [1.538, 2.664, 0.307], [-4.615, 7.993, 2.2], [-3.077, 5.329, 2.2], [-1.538, 7.993, 2.2], [-1.538, 2.664, 2.2], [0.0, 5.329, 2.2], [0.0, 0.0, 2.2], [1.538, 2.664, 2.2], [0.0, 1.776, 2.831], [-6.153, 7.105, 2.831], [-4.615, 9.77, 2.831], [0.0, 7.105, 2.831], [-3.077, 7.105, 2.831], [1.538, 4.441, 2.831], [-1.538, 4.441, 2.831], [-0.003, 1.764, 4.725], [-6.151, 7.111, 4.716], [-4.614, 9.764, 4.727], [0.008, 7.111, 4.702], [-3.071, 7.12, 4.708], [1.529, 4.428, 4.722], [-1.545, 4.445, 4.719], [1.538, 0.883, 5.38], [-4.606, 6.22, 5.322], [-3.063, 8.891, 5.355], [-3.082, 3.54, 5.339], [-1.531, 6.243, 5.323], [3.072, 3.541, 5.348], [-0.024, 3.542, 5.359], [-4.586, 6.221, 7.193], [-1.517, 6.272, 7.194], [3.063, 3.524, 7.231], [-3.079, 3.524, 7.225], [-3.038, 8.911, 7.248], [-0.057, 3.53, 7.252], [-6.165, 8.861, 7.295], [-3.03, 5.329, 7.755], [-4.554, 7.983, 7.815], [1.504, 2.666, 7.844], [-0.036, 5.34, 7.838], [-1.596, 2.598, 7.898], [-1.492, 8.055, 7.909], [4.588, 2.659, 7.944], [-2.744, 5.347, 9.569], [-4.347, 7.796, 9.644], [1.396, 2.855, 9.688], [-0.34, 5.356, 9.688], [-1.797, 2.301, 9.811], [-1.347, 8.329, 9.856], [4.509, 2.644, 9.892], [0.044, 1.995, 11.395], [-3.901, 6.038, 11.414], [-1.883, 4.05, 11.407], [-5.83, 8.002, 11.432], [-3.154, 8.688, 11.542], [0.8, 4.662, 11.58], [-1.21, 6.679, 11.593], [2.702, 2.694, 11.681], [-3.763, 4.119, 13.32], [-1.801, 2.15, 13.375], [-5.695, 6.138, 13.382], [0.121, 0.169, 13.461], [-2.999, 6.851, 13.684], [-4.916, 8.84, 13.7], [-1.047, 4.867, 13.716], [0.853, 2.86, 13.729], [-2.79, 9.038, 15.514], [2.975, 3.031, 15.496], [1.08, 5.057, 15.48], [-0.851, 7.054, 15.49], [-4.793, 7.032, 15.791], [1.0, 1.048, 15.829], [-0.933, 3.032, 15.807], [-2.869, 5.03, 15.776], [-4.586, 9.216, 17.588], [1.196, 3.244, 17.575], [-0.747, 5.212, 17.538], [-2.675, 7.2, 17.55], [-6.583, 7.202, 17.904], [-0.804, 1.207, 17.899], [-2.722, 3.21, 17.895], [-4.664, 5.205, 17.88], [1.308, 1.396, 19.691], [-0.586, 3.376, 19.635], [-2.522, 5.406, 19.622], [-4.449, 7.417, 19.671], [-3.74, 10.077, 20.019], [2.039, 4.037, 19.996], [0.091, 6.038, 19.946], [-1.83, 8.062, 19.97]]}}, {"contact_face": "(0001)", "contact_strains_percent": [-1.6, -1.6], "area_angstrom2": 57.4, "formula": "C56Re61Si64", "electron_barrier_eV": 1.51, "hole_barrier_eV": 1.4, "interface_energy_J_per_m2": 1.92, "rough_electron_barrier_at_the_opposite_face_eV": 1.5, "k_mesh": [4, 4, 1], "largest_force_eV_per_angstrom": 0.088, "relaxation_settled": true, "thickest_mixed_layer_angstrom": 0.5, "contact_atoms": 61, "contact_atoms_over_3.6_angstrom_from_the_semiconductors": 39, "structure_from_the_learned_potential": {"lattice_angstrom": [[6.153, 5.329, 0.0], [-7.692, 2.664, 0.0], [1.048, -1.773, 37.956]], "species": ["Re", "Re", "Re", "Re", "Re", "Re", "Re", "Re", "Re", "Si", "Re", "Re", "Re", "Re", "Re", "Re", "Re", "Re", "Si", "Si", "Si", "Si", "Si", "Si", "Si", "C", "C", "C", "C", "C", "C", "C", "Si", "Si", "Si", "Si", "Si", "Si", "Si", "C", "C", "C", "C", "C", "C", "C", "Si", "Si", "Si", "Si", "Si", "Si", "Si", "C", "C", "C", "C", "C", "C", "C", "Si", "Si", "Si", "Si", "Si", "Si", "Si", "C", "C", "C", "C", "C", "C", "C", "Si", "Si", "Si", "Si", "Si", "Si", "Si", "C", "C", "C", "C", "C", "C", "C", "Si", "Si", "Si", "Si", "Si", "Si", "Si", "C", "C", "C", "C", "C", "C", "C", "Si", "Si", "Si", "Si", "Si", "Si", "Si", "C", "C", "C", "C", "C", "C", "C", "Si", "Si", "Si", "Si", "Si", "Si", "Si", "C", "C", "C", "C", "C", "C", "C", "Si", "Si", "Si", "Si", "Si", "Si", "Re", "Re", "Re", "Re", "Re", "Re", "Re", "Re", "Si", "Re", "Re", "Re", "Re", "Re", "Re", "Re", "Re", "Re", "Re", "Re", "Re", "Re", "Re", "Re", "Re", "Re", "Re", "Re", "Re", "Re", "Re", "Re", "Re", "Re", "Re", "Re", "Re", "Re", "Re", "Re", "Re", "Re", "Re", "Re", "Re"], "cartesian_positions_angstrom": [[-5.124, 4.138, -15.129], [-0.032, 2.341, -15.125], [2.023, 4.159, -15.126], [-2.568, 3.263, -15.016], [1.501, 6.809, -15.014], [4.087, 5.896, -15.012], [-0.539, 5.033, -14.944], [-3.086, 5.92, -14.942], [-1.044, 7.682, -14.94], [1.521, 2.657, -13.046], [-3.095, 1.776, -12.877], [-1.057, 3.512, -12.806], [3.547, 4.462, -12.803], [-5.628, 2.66, -12.805], [-3.639, 4.418, -12.789], [1.033, 5.307, -12.789], [-0.533, 0.908, -12.78], [-1.563, 6.204, -12.727], [4.604, 4.482, -10.445], [-1.564, 4.407, -10.445], [0.042, 7.095, -10.445], [1.538, 4.474, -10.414], [-0.024, 1.765, -10.412], [-4.59, 4.429, -10.411], [-3.078, 1.777, -10.378], [-1.538, 6.217, -9.849], [3.07, 3.559, -9.779], [-6.147, 3.56, -9.778], [0.004, 3.547, -9.776], [-1.543, 0.89, -9.713], [-3.074, 3.55, -9.712], [1.542, 6.223, -9.708], [-1.537, 6.218, -7.913], [-6.147, 3.552, -7.885], [3.076, 3.56, -7.885], [-0.002, 3.55, -7.884], [-1.536, 0.889, -7.852], [-3.076, 3.555, -7.852], [1.538, 6.218, -7.85], [-1.53, 7.986, -7.259], [1.54, 2.665, -7.259], [-0.011, 5.327, -7.259], [-3.072, 5.342, -7.26], [-1.534, 2.666, -7.235], [3.076, 5.327, -7.235], [-4.616, 2.67, -7.235], [-4.617, 2.668, -5.348], [-3.074, 5.334, -5.36], [-1.535, 2.667, -5.348], [-0.004, 5.33, -5.36], [0.005, -0.003, -5.36], [1.539, 2.666, -5.36], [3.078, 5.327, -5.348], [-6.156, 3.556, -4.719], [3.077, 3.55, -4.719], [-3.076, 3.556, -4.719], [-1.538, 6.218, -4.719], [-1.535, 0.887, -4.719], [0.003, 3.555, -4.719], [1.536, 6.217, -4.719], [-6.153, 3.553, -2.831], [3.077, 3.553, -2.831], [-3.077, 3.553, -2.831], [-1.538, 6.217, -2.831], [-1.538, 0.888, -2.831], [0.0, 3.553, -2.831], [1.538, 6.217, -2.831], [0.0, 1.776, -2.204], [1.538, 4.441, -2.204], [-4.615, 4.441, -2.204], [4.615, 4.441, -2.204], [-3.077, 1.776, -2.204], [-1.538, 4.441, -2.204], [0.0, 7.105, -2.204], [0.0, 1.776, -0.317], [1.538, 4.441, -0.317], [-4.615, 4.441, -0.317], [4.615, 4.441, -0.317], [-3.077, 1.776, -0.317], [-1.538, 4.441, -0.317], [0.0, 7.105, -0.317], [-4.615, 2.664, 0.307], [-3.077, 5.329, 0.307], [-1.538, 2.664, 0.307], [0.0, 5.329, 0.307], [0.0, 0.0, 0.307], [1.538, 2.664, 0.307], [3.077, 5.329, 0.307], [-4.615, 2.664, 2.2], [-3.077, 5.329, 2.2], [-1.538, 2.664, 2.2], [0.0, 5.329, 2.2], [0.0, 0.0, 2.2], [1.538, 2.664, 2.2], [3.077, 5.329, 2.2], [0.0, 1.776, 2.831], [1.538, 4.441, 2.831], [-4.615, 4.441, 2.831], [4.615, 4.441, 2.831], [-3.077, 1.776, 2.831], [-1.538, 4.441, 2.831], [0.0, 7.105, 2.831], [0.0, 1.775, 4.728], [1.546, 4.438, 4.713], [-4.61, 4.438, 4.719], [4.612, 4.434, 4.719], [-3.079, 1.782, 4.712], [-1.54, 4.444, 4.719], [-0.004, 7.099, 4.713], [-6.152, 3.538, 5.362], [3.069, 3.55, 5.34], [-3.072, 3.545, 5.339], [-1.535, 6.223, 5.339], [-1.55, 0.891, 5.361], [0.011, 3.558, 5.361], [1.539, 6.216, 5.342], [1.536, 6.215, 7.215], [-6.152, 3.513, 7.249], [-1.573, 0.902, 7.247], [0.031, 3.571, 7.248], [-3.059, 3.624, 7.239], [-1.615, 6.193, 7.239], [3.131, 3.496, 7.239], [-3.078, 5.325, 7.826], [-1.512, 2.702, 7.854], [1.56, 2.619, 7.856], [6.104, 5.329, 7.855], [-4.565, 2.645, 7.858], [-0.013, 5.378, 7.858], [3.036, 5.291, 7.857], [-1.353, 2.951, 9.7], [5.808, 5.343, 9.7], [1.699, 2.363, 9.702], [-0.142, 5.66, 9.711], [-4.261, 2.624, 9.712], [2.865, 5.043, 9.712], [0.001, 1.778, 11.417], [1.537, 6.216, 11.434], [-0.576, 4.386, 11.695], [-5.146, 3.635, 11.698], [4.179, 5.304, 11.7], [-1.025, 7.042, 11.705], [-2.622, 2.692, 11.705], [2.106, 3.589, 11.707], [-3.074, 5.328, 11.885], [-1.528, 1.495, 13.842], [0.522, 3.24, 13.843], [-6.684, 3.259, 13.847], [0.024, 5.907, 13.863], [-4.126, 2.356, 13.868], [2.565, 5.061, 13.871], [-2.558, 6.808, 13.96], [-2.054, 4.142, 13.959], [-4.615, 5.037, 13.965], [4.102, 5.343, 16.133], [1.538, 6.218, 16.178], [2.043, 3.563, 16.133], [-1.014, 7.107, 16.132], [-0.501, 4.436, 16.125], [-0.0, 1.778, 16.157], [-3.075, 5.33, 16.201], [-2.567, 2.654, 16.131], [-5.138, 3.546, 16.134], [-1.538, 1.476, 18.41], [-4.096, 2.368, 18.402], [2.573, 5.03, 18.409], [-6.669, 3.253, 18.4], [-0.003, 5.913, 18.401], [0.512, 3.259, 18.401], [-2.561, 6.818, 18.413], [-2.039, 4.138, 18.403], [-4.619, 5.035, 18.404], [4.103, 5.328, 20.689], [1.532, 6.21, 20.655], [2.04, 3.556, 20.66], [-1.021, 7.093, 20.661], [-0.511, 4.441, 20.7], [0.0, 1.783, 20.656], [-3.067, 5.327, 20.65], [-2.554, 2.672, 20.66], [-5.127, 3.551, 20.646]]}, "structure_relaxed_in_r2scan": {"lattice_angstrom": [[6.153, 5.329, 0.0], [-7.692, 2.664, 0.0], [0.984, -1.79, 37.95]], "species": ["Re", "Re", "Re", "Re", "Re", "Re", "Re", "Re", "Re", "Si", "Re", "Re", "Re", "Re", "Re", "Re", "Re", "Re", "Si", "Si", "Si", "Si", "Si", "Si", "Si", "C", "C", "C", "C", "C", "C", "C", "Si", "Si", "Si", "Si", "Si", "Si", "Si", "C", "C", "C", "C", "C", "C", "C", "Si", "Si", "Si", "Si", "Si", "Si", "Si", "C", "C", "C", "C", "C", "C", "C", "Si", "Si", "Si", "Si", "Si", "Si", "Si", "C", "C", "C", "C", "C", "C", "C", "Si", "Si", "Si", "Si", "Si", "Si", "Si", "C", "C", "C", "C", "C", "C", "C", "Si", "Si", "Si", "Si", "Si", "Si", "Si", "C", "C", "C", "C", "C", "C", "C", "Si", "Si", "Si", "Si", "Si", "Si", "Si", "C", "C", "C", "C", "C", "C", "C", "Si", "Si", "Si", "Si", "Si", "Si", "Si", "C", "C", "C", "C", "C", "C", "C", "Si", "Si", "Si", "Si", "Si", "Si", "Re", "Re", "Re", "Re", "Re", "Re", "Re", "Re", "Si", "Re", "Re", "Re", "Re", "Re", "Re", "Re", "Re", "Re", "Re", "Re", "Re", "Re", "Re", "Re", "Re", "Re", "Re", "Re", "Re", "Re", "Re", "Re", "Re", "Re", "Re", "Re", "Re", "Re", "Re", "Re", "Re", "Re", "Re", "Re", "Re"], "cartesian_positions_angstrom": [[-5.089, 4.132, -15.135], [0.022, 2.356, -15.106], [2.076, 4.157, -15.139], [-2.541, 3.244, -14.994], [1.546, 6.808, -14.969], [4.124, 5.921, -14.981], [-0.506, 5.029, -14.964], [-3.048, 5.918, -14.926], [-1.005, 7.671, -15.009], [1.576, 2.65, -13.03], [-3.081, 1.76, -12.836], [-1.035, 3.506, -12.854], [3.623, 4.508, -12.814], [-5.589, 2.653, -12.819], [-3.564, 4.41, -12.798], [1.078, 5.257, -12.823], [-0.458, 0.913, -12.839], [-1.491, 6.203, -12.697], [4.601, 4.477, -10.442], [-1.573, 4.417, -10.45], [0.045, 7.091, -10.45], [1.536, 4.476, -10.413], [-0.04, 1.761, -10.415], [-4.598, 4.422, -10.408], [-3.08, 1.768, -10.362], [-1.539, 6.218, -9.844], [3.065, 3.547, -9.785], [-6.161, 3.558, -9.789], [-0.002, 3.547, -9.794], [-1.546, 0.883, -9.704], [-3.077, 3.548, -9.716], [1.538, 6.222, -9.7], [-1.538, 6.217, -7.902], [-6.154, 3.551, -7.884], [3.073, 3.556, -7.883], [-0.008, 3.55, -7.887], [-1.538, 0.886, -7.845], [-3.08, 3.556, -7.85], [1.535, 6.216, -7.844], [-1.532, 7.985, -7.251], [1.534, 2.664, -7.26], [-0.012, 5.325, -7.252], [-3.075, 5.34, -7.253], [-1.538, 2.666, -7.235], [3.074, 5.324, -7.233], [-4.621, 2.669, -7.234], [-4.618, 2.667, -5.347], [-3.076, 5.335, -5.355], [-1.537, 2.666, -5.347], [-0.007, 5.326, -5.354], [0.004, -0.005, -5.354], [1.537, 2.664, -5.357], [3.075, 5.325, -5.346], [-6.155, 3.555, -4.719], [3.075, 3.55, -4.719], [-3.077, 3.555, -4.72], [-1.539, 6.217, -4.717], [-1.537, 0.886, -4.72], [0.001, 3.553, -4.719], [1.535, 6.216, -4.72], [-6.153, 3.553, -2.831], [3.077, 3.553, -2.831], [-3.077, 3.553, -2.831], [-1.538, 6.217, -2.831], [-1.538, 0.888, -2.831], [0.0, 3.553, -2.831], [1.538, 6.217, -2.831], [0.0, 1.776, -2.204], [1.538, 4.441, -2.204], [-4.615, 4.441, -2.204], [4.615, 4.441, -2.204], [-3.077, 1.776, -2.204], [-1.538, 4.441, -2.204], [0.0, 7.105, -2.204], [0.0, 1.776, -0.317], [1.538, 4.441, -0.317], [-4.615, 4.441, -0.317], [4.615, 4.441, -0.317], [-3.077, 1.776, -0.317], [-1.538, 4.441, -0.317], [0.0, 7.105, -0.317], [-4.615, 2.664, 0.307], [-3.077, 5.329, 0.307], [-1.538, 2.664, 0.307], [0.0, 5.329, 0.307], [0.0, 0.0, 0.307], [1.538, 2.664, 0.307], [3.077, 5.329, 0.307], [-4.615, 2.664, 2.2], [-3.077, 5.329, 2.2], [-1.538, 2.664, 2.2], [0.0, 5.329, 2.2], [0.0, 0.0, 2.2], [1.538, 2.664, 2.2], [3.077, 5.329, 2.2], [0.0, 1.776, 2.831], [1.538, 4.441, 2.831], [-4.615, 4.441, 2.831], [4.615, 4.441, 2.831], [-3.077, 1.776, 2.831], [-1.538, 4.441, 2.831], [0.0, 7.105, 2.831], [0.001, 1.777, 4.731], [1.546, 4.442, 4.714], [-4.609, 4.439, 4.72], [4.611, 4.439, 4.72], [-3.079, 1.783, 4.714], [-1.537, 4.447, 4.72], [-0.002, 7.101, 4.714], [-6.151, 3.538, 5.36], [3.069, 3.552, 5.336], [-3.07, 3.546, 5.335], [-1.534, 6.227, 5.335], [-1.551, 0.896, 5.359], [0.014, 3.562, 5.359], [1.54, 6.219, 5.341], [1.541, 6.22, 7.221], [-6.15, 3.521, 7.247], [-1.565, 0.906, 7.246], [0.031, 3.572, 7.245], [-3.056, 3.624, 7.232], [-1.606, 6.2, 7.231], [3.13, 3.503, 7.232], [-3.074, 5.331, 7.826], [-1.512, 2.71, 7.853], [1.565, 2.626, 7.855], [6.107, 5.329, 7.854], [-4.561, 2.655, 7.861], [-0.013, 5.382, 7.857], [3.043, 5.292, 7.859], [-1.364, 2.983, 9.691], [5.801, 5.317, 9.693], [1.712, 2.365, 9.696], [-0.13, 5.656, 9.709], [-4.259, 2.629, 9.714], [2.873, 5.05, 9.711], [-0.009, 1.772, 11.313], [1.548, 6.222, 11.359], [-0.587, 4.386, 11.726], [-5.135, 3.659, 11.728], [4.2, 5.288, 11.731], [-1.026, 7.052, 11.726], [-2.596, 2.704, 11.73], [2.11, 3.567, 11.73], [-3.073, 5.324, 11.85], [-1.523, 1.491, 13.832], [0.505, 3.22, 13.828], [-6.704, 3.27, 13.84], [0.022, 5.909, 13.858], [-4.13, 2.35, 13.863], [2.545, 5.066, 13.877], [-2.574, 6.793, 13.952], [-2.061, 4.149, 13.974], [-4.616, 5.036, 13.978], [4.108, 5.322, 16.121], [1.535, 6.21, 16.251], [2.035, 3.552, 16.081], [-1.014, 7.104, 16.065], [-0.507, 4.431, 16.103], [0.008, 1.772, 16.235], [-3.073, 5.324, 16.269], [-2.57, 2.647, 16.082], [-5.127, 3.547, 16.119], [-1.564, 1.464, 18.421], [-4.105, 2.358, 18.405], [2.553, 5.009, 18.376], [-6.686, 3.231, 18.382], [-0.029, 5.904, 18.423], [0.509, 3.245, 18.407], [-2.571, 6.817, 18.422], [-2.054, 4.116, 18.377], [-4.643, 5.034, 18.423], [4.093, 5.311, 20.645], [1.535, 6.198, 20.634], [2.043, 3.542, 20.694], [-1.034, 7.089, 20.695], [-0.524, 4.426, 20.652], [-0.002, 1.764, 20.621], [-3.07, 5.304, 20.618], [-2.558, 2.665, 20.69], [-5.132, 3.532, 20.593]]}}, {"contact_face": "(10-10)", "contact_strains_percent": [3.5, -3.4], "area_angstrom2": 24.6, "formula": "C24Re24Si27", "electron_barrier_eV": 0.98, "hole_barrier_eV": 1.92, "interface_energy_J_per_m2": 1.92, "rough_electron_barrier_at_the_opposite_face_eV": 0.96, "k_mesh": [6, 6, 1], "largest_force_eV_per_angstrom": 0.186, "relaxation_settled": true, "thickest_mixed_layer_angstrom": 0.0, "contact_atoms": 24, "contact_atoms_over_3.6_angstrom_from_the_semiconductors": 16, "structure_from_the_learned_potential": {"lattice_angstrom": [[4.615, 2.664, 0.0], [-4.615, 2.664, 0.0], [-0.282, -0.841, 36.38]], "species": ["Re", "Re", "Re", "Re", "Re", "Re", "Re", "Re", "Si", "Si", "Si", "C", "C", "C", "Si", "Si", "Si", "C", "C", "C", "Si", "Si", "Si", "C", "C", "C", "Si", "Si", "Si", "C", "C", "C", "Si", "Si", "Si", "C", "C", "C", "Si", "Si", "Si", "C", "C", "C", "Si", "Si", "Si", "C", "C", "C", "Si", "Si", "Si", "C", "C", "C", "Si", "Si", "Si", "Re", "Re", "Re", "Re", "Re", "Re", "Re", "Re", "Re", "Re", "Re", "Re", "Re", "Re", "Re", "Re"], "cartesian_positions_angstrom": [[1.512, 1.0, -15.453], [-0.802, 2.362, -15.391], [3.846, 2.39, -14.628], [1.5, 3.638, -14.623], [-2.03, 3.054, -13.078], [0.386, 1.657, -13.029], [0.254, 4.152, -12.337], [2.775, 3.181, -12.268], [0.058, 1.758, -10.501], [-1.568, 4.386, -10.344], [-3.063, 1.835, -10.324], [-1.518, 0.895, -9.815], [0.005, 3.534, -9.79], [1.533, 0.898, -9.688], [3.08, 3.55, -7.893], [0.002, 3.551, -7.881], [1.532, 0.895, -7.834], [-1.533, 2.659, -7.26], [-0.009, 5.326, -7.253], [1.541, 2.677, -7.252], [-1.533, 2.663, -5.354], [-0.004, -0.001, -5.351], [1.542, 2.671, -5.35], [1.539, 0.888, -4.73], [-1.537, 0.89, -4.721], [0.001, 3.553, -4.723], [1.538, 0.888, -2.831], [-1.538, 0.888, -2.831], [0.0, 3.553, -2.831], [0.0, 1.776, -2.204], [1.538, 4.441, -2.204], [-1.538, 4.441, -2.204], [0.0, 1.776, -0.317], [1.538, 4.441, -0.317], [-1.538, 4.441, -0.317], [-1.538, 2.664, 0.307], [0.0, 0.0, 0.307], [1.538, 2.664, 0.307], [-1.538, 2.664, 2.2], [0.0, 0.0, 2.2], [1.538, 2.664, 2.2], [0.0, 1.776, 2.831], [1.538, 4.441, 2.831], [-1.538, 4.441, 2.831], [-0.003, 1.772, 4.715], [1.539, 4.442, 4.715], [-1.537, 4.438, 4.719], [1.535, 0.893, 5.351], [-1.547, 0.885, 5.352], [0.011, 3.544, 5.347], [0.015, 3.542, 7.23], [1.529, 0.896, 7.238], [3.064, 3.553, 7.239], [-1.541, 2.671, 7.813], [4.606, 2.659, 7.812], [1.543, 2.659, 7.944], [-1.471, 2.972, 9.661], [-0.229, 5.118, 9.662], [1.921, 2.446, 9.862], [-1.213, 1.337, 11.366], [-3.302, 3.049, 11.367], [-0.978, 4.115, 12.218], [1.213, 2.853, 12.212], [-2.24, 2.183, 13.768], [0.062, 0.842, 13.769], [2.368, 2.179, 14.533], [0.057, 3.512, 14.588], [-1.087, 1.495, 16.155], [-3.382, 2.852, 16.154], [-1.081, 4.168, 16.968], [1.228, 2.84, 16.967], [-2.237, 2.174, 18.547], [0.072, 0.844, 18.549], [2.387, 2.184, 19.353], [0.065, 3.492, 19.354]]}, "structure_relaxed_in_r2scan": {"lattice_angstrom": [[4.615, 2.664, 0.0], [-4.615, 2.664, 0.0], [-0.293, -0.829, 36.485]], "species": ["Re", "Re", "Re", "Re", "Re", "Re", "Re", "Re", "Si", "Si", "Si", "C", "C", "C", "Si", "Si", "Si", "C", "C", "C", "Si", "Si", "Si", "C", "C", "C", "Si", "Si", "Si", "C", "C", "C", "Si", "Si", "Si", "C", "C", "C", "Si", "Si", "Si", "C", "C", "C", "Si", "Si", "Si", "C", "C", "C", "Si", "Si", "Si", "C", "C", "C", "Si", "Si", "Si", "Re", "Re", "Re", "Re", "Re", "Re", "Re", "Re", "Re", "Re", "Re", "Re", "Re", "Re", "Re", "Re"], "cartesian_positions_angstrom": [[1.51, 0.97, -15.562], [-0.751, 2.374, -15.48], [3.811, 2.348, -14.692], [1.52, 3.677, -14.671], [-2.023, 3.066, -13.157], [0.385, 1.654, -13.089], [0.281, 4.159, -12.411], [2.791, 3.17, -12.359], [0.058, 1.758, -10.519], [-1.549, 4.409, -10.36], [-3.059, 1.82, -10.344], [-1.51, 0.902, -9.778], [0.006, 3.527, -9.77], [1.545, 0.897, -9.705], [3.083, 3.558, -7.88], [-0.001, 3.549, -7.875], [1.536, 0.895, -7.847], [-1.536, 2.665, -7.242], [-0.004, 5.326, -7.245], [1.542, 2.676, -7.245], [-1.536, 2.664, -5.35], [-0.003, -0.0, -5.351], [1.54, 2.671, -5.351], [1.538, 0.89, -4.722], [-1.538, 0.89, -4.716], [0.0, 3.554, -4.716], [1.538, 0.888, -2.831], [-1.538, 0.888, -2.831], [0.0, 3.553, -2.831], [0.0, 1.776, -2.204], [1.538, 4.441, -2.204], [-1.538, 4.441, -2.204], [0.0, 1.776, -0.317], [1.538, 4.441, -0.317], [-1.538, 4.441, -0.317], [-1.538, 2.664, 0.307], [0.0, 0.0, 0.307], [1.538, 2.664, 0.307], [-1.538, 2.664, 2.2], [0.0, 0.0, 2.2], [1.538, 2.664, 2.2], [0.0, 1.776, 2.831], [1.538, 4.441, 2.831], [-1.538, 4.441, 2.831], [-0.001, 1.773, 4.718], [1.539, 4.441, 4.718], [-1.537, 4.439, 4.724], [1.535, 0.892, 5.346], [-1.545, 0.887, 5.347], [0.012, 3.544, 5.344], [0.017, 3.539, 7.233], [1.533, 0.891, 7.238], [3.068, 3.55, 7.239], [-1.536, 2.671, 7.811], [4.607, 2.653, 7.811], [1.548, 2.654, 7.938], [-1.497, 2.94, 9.667], [-0.222, 5.153, 9.668], [1.942, 2.427, 9.856], [-1.243, 1.322, 11.376], [-3.307, 3.077, 11.376], [-0.957, 4.105, 12.197], [1.226, 2.841, 12.249], [-2.205, 2.224, 13.751], [0.042, 0.789, 13.755], [2.342, 2.197, 14.52], [0.063, 3.536, 14.637], [-1.107, 1.474, 16.145], [-3.36, 2.89, 16.152], [-1.077, 4.19, 16.967], [1.225, 2.825, 16.972], [-2.232, 2.195, 18.569], [0.052, 0.829, 18.568], [2.395, 2.212, 19.39], [0.059, 3.482, 19.383]]}}, {"contact_face": "(10-11)", "contact_strains_percent": [2.9, -4.9], "area_angstrom2": 41.0, "formula": "C40Re40Si46", "electron_barrier_eV": 0.9, "hole_barrier_eV": 2.01, "interface_energy_J_per_m2": 1.77, "rough_electron_barrier_at_the_opposite_face_eV": 1.06, "k_mesh": [6, 4, 1], "largest_force_eV_per_angstrom": 0.288, "relaxation_settled": true, "thickest_mixed_layer_angstrom": 0.5, "contact_atoms": 40, "contact_atoms_over_3.6_angstrom_from_the_semiconductors": 25, "structure_from_the_learned_potential": {"lattice_angstrom": [[4.615, 2.664, 0.0], [-6.153, 5.329, 0.0], [0.709, -1.83, 36.748]], "species": ["Re", "Re", "Re", "Re", "Re", "Re", "Re", "Re", "Si", "Re", "Re", "Re", "Si", "Si", "Si", "Si", "Si", "C", "C", "C", "C", "C", "Si", "Si", "Si", "Si", "Si", "C", "C", "C", "C", "C", "Si", "Si", "Si", "Si", "Si", "C", "C", "C", "C", "C", "Si", "Si", "Si", "Si", "Si", "C", "C", "C", "C", "C", "Si", "Si", "Si", "Si", "Si", "C", "C", "C", "C", "C", "Si", "Si", "Si", "Si", "Si", "C", "C", "C", "C", "C", "Si", "Si", "Si", "Si", "Si", "C", "C", "C", "C", "C", "Si", "Si", "Si", "Si", "Si", "C", "C", "C", "C", "C", "Si", "Si", "Si", "Si", "Si", "Re", "Re", "Re", "Re", "Re", "Re", "Re", "Re", "Re", "Re", "Re", "Re", "Re", "Re", "Re", "Re", "Re", "Re", "Re", "Re", "Re", "Re", "Re", "Re", "Re", "Re", "Re", "Re", "Re"], "cartesian_positions_angstrom": [[-1.699, 6.592, -14.976], [0.422, 4.846, -14.8], [2.42, 3.042, -14.759], [-3.59, 4.692, -14.661], [0.48, 1.2, -14.482], [-1.55, 2.932, -14.373], [-1.372, 4.971, -12.854], [-3.47, 6.587, -12.806], [-5.532, 4.809, -12.724], [0.669, 3.22, -12.677], [3.29, 3.846, -12.328], [-3.417, 3.337, -12.273], [-1.491, 4.476, -10.449], [-3.072, 7.046, -10.42], [0.076, 1.833, -10.397], [1.503, 4.385, -10.389], [-4.661, 4.461, -10.33], [3.092, 3.547, -9.84], [-3.065, 3.557, -9.837], [1.536, 0.891, -9.718], [-0.014, 3.562, -9.7], [-1.544, 6.223, -9.703], [3.087, 3.558, -7.906], [-3.08, 3.55, -7.898], [0.0, 3.559, -7.841], [-4.614, 6.218, -7.846], [-1.542, 6.218, -7.846], [-1.545, 2.662, -7.27], [1.552, 2.672, -7.256], [-3.078, 5.315, -7.25], [4.606, 2.673, -7.246], [0.006, 5.338, -7.245], [-3.076, 5.323, -5.35], [-1.541, 2.663, -5.358], [0.005, 5.333, -5.348], [-0.004, 0.005, -5.349], [1.546, 2.668, -5.353], [1.54, 0.889, -4.724], [-3.074, 3.552, -4.719], [-1.539, 6.218, -4.724], [3.077, 3.556, -4.719], [0.0, 3.551, -4.729], [1.538, 0.888, -2.831], [-3.077, 3.553, -2.831], [-1.538, 6.217, -2.831], [3.077, 3.553, -2.831], [0.0, 3.553, -2.831], [0.0, 1.776, -2.204], [-4.615, 4.441, -2.204], [-3.077, 7.105, -2.204], [1.538, 4.441, -2.204], [-1.538, 4.441, -2.204], [0.0, 1.776, -0.317], [-4.615, 4.441, -0.317], [-3.077, 7.105, -0.317], [1.538, 4.441, -0.317], [-1.538, 4.441, -0.317], [-3.077, 5.329, 0.307], [-1.538, 2.664, 0.307], [0.0, 5.329, 0.307], [0.0, 0.0, 0.307], [1.538, 2.664, 0.307], [-3.077, 5.329, 2.2], [-1.538, 2.664, 2.2], [0.0, 5.329, 2.2], [0.0, 0.0, 2.2], [1.538, 2.664, 2.2], [0.0, 1.776, 2.831], [-4.615, 4.441, 2.831], [-3.077, 7.105, 2.831], [1.538, 4.441, 2.831], [-1.538, 4.441, 2.831], [-0.007, 1.778, 4.725], [-4.614, 4.438, 4.703], [-3.074, 7.107, 4.713], [1.53, 4.432, 4.718], [-1.531, 4.438, 4.716], [1.541, 0.886, 5.327], [-3.074, 3.549, 5.32], [-1.532, 6.216, 5.346], [3.064, 3.551, 5.365], [-0.003, 3.55, 5.39], [-3.069, 3.547, 7.183], [-4.608, 6.209, 7.192], [-1.523, 6.214, 7.228], [3.045, 3.552, 7.258], [-0.008, 3.549, 7.307], [0.0, 0.008, 7.802], [-3.064, 5.318, 7.81], [0.024, 5.362, 7.876], [-1.568, 2.664, 7.897], [1.523, 2.615, 7.909], [-0.015, 0.182, 9.642], [-3.002, 5.188, 9.67], [0.309, 5.6, 9.754], [1.468, 2.258, 9.794], [-1.85, 2.782, 9.789], [-2.81, 7.027, 11.275], [-1.218, 4.693, 11.291], [1.368, 3.959, 11.438], [-4.668, 4.902, 11.5], [-0.472, 1.766, 11.51], [1.641, 1.737, 13.282], [-2.465, 5.318, 13.422], [-0.328, 3.513, 13.502], [4.308, 2.568, 13.619], [0.143, 6.046, 13.616], [2.333, 4.361, 13.766], [-4.285, 5.361, 15.455], [-0.12, 1.829, 15.538], [-2.225, 3.624, 15.516], [-1.583, 6.199, 15.803], [2.502, 2.604, 15.768], [0.473, 4.42, 15.895], [0.098, 0.15, 17.647], [-1.96, 1.911, 17.631], [-4.002, 3.735, 17.651], [-3.393, 6.286, 17.938], [0.722, 2.702, 17.956], [-1.343, 4.486, 17.954], [2.893, 2.881, 19.806], [0.846, 4.682, 19.724], [-1.19, 6.485, 19.761], [0.949, 1.034, 20.15], [-1.084, 2.773, 20.071], [-3.142, 4.624, 20.082]]}, "structure_relaxed_in_r2scan": {"lattice_angstrom": [[4.615, 2.664, 0.0], [-6.153, 5.329, 0.0], [0.509, -1.828, 36.833]], "species": ["Re", "Re", "Re", "Re", "Re", "Re", "Re", "Re", "Si", "Re", "Re", "Re", "Si", "Si", "Si", "Si", "Si", "C", "C", "C", "C", "C", "Si", "Si", "Si", "Si", "Si", "C", "C", "C", "C", "C", "Si", "Si", "Si", "Si", "Si", "C", "C", "C", "C", "C", "Si", "Si", "Si", "Si", "Si", "C", "C", "C", "C", "C", "Si", "Si", "Si", "Si", "Si", "C", "C", "C", "C", "C", "Si", "Si", "Si", "Si", "Si", "C", "C", "C", "C", "C", "Si", "Si", "Si", "Si", "Si", "C", "C", "C", "C", "C", "Si", "Si", "Si", "Si", "Si", "C", "C", "C", "C", "C", "Si", "Si", "Si", "Si", "Si", "Re", "Re", "Re", "Re", "Re", "Re", "Re", "Re", "Re", "Re", "Re", "Re", "Re", "Re", "Re", "Re", "Re", "Re", "Re", "Re", "Re", "Re", "Re", "Re", "Re", "Re", "Re", "Re", "Re"], "cartesian_positions_angstrom": [[-1.624, 6.601, -15.036], [0.503, 4.877, -14.832], [2.508, 3.07, -14.783], [-3.546, 4.715, -14.694], [0.573, 1.246, -14.536], [-1.518, 2.976, -14.422], [-1.342, 5.006, -12.901], [-3.426, 6.605, -12.829], [-5.462, 4.838, -12.753], [0.663, 3.225, -12.697], [3.325, 3.847, -12.408], [-3.368, 3.349, -12.299], [-1.501, 4.49, -10.464], [-3.08, 7.04, -10.43], [0.05, 1.811, -10.405], [1.517, 4.365, -10.424], [-4.668, 4.462, -10.327], [3.088, 3.53, -9.811], [-3.077, 3.548, -9.847], [1.526, 0.888, -9.708], [-0.023, 3.555, -9.72], [-1.55, 6.224, -9.697], [3.082, 3.552, -7.895], [-3.083, 3.546, -7.903], [-0.005, 3.555, -7.857], [-4.622, 6.217, -7.846], [-1.547, 6.219, -7.846], [-1.549, 2.661, -7.264], [1.543, 2.671, -7.246], [-3.083, 5.314, -7.245], [4.604, 2.669, -7.228], [0.003, 5.332, -7.244], [-3.078, 5.32, -5.351], [-1.544, 2.663, -5.358], [0.003, 5.331, -5.351], [-0.007, 0.003, -5.345], [1.542, 2.667, -5.352], [1.539, 0.888, -4.719], [-3.076, 3.55, -4.715], [-1.54, 6.216, -4.72], [3.074, 3.556, -4.715], [-0.003, 3.551, -4.724], [1.538, 0.888, -2.831], [-3.077, 3.553, -2.831], [-1.538, 6.217, -2.831], [3.077, 3.553, -2.831], [0.0, 3.553, -2.831], [0.0, 1.776, -2.204], [-4.615, 4.441, -2.204], [-3.077, 7.105, -2.204], [1.538, 4.441, -2.204], [-1.538, 4.441, -2.204], [0.0, 1.776, -0.317], [-4.615, 4.441, -0.317], [-3.077, 7.105, -0.317], [1.538, 4.441, -0.317], [-1.538, 4.441, -0.317], [-3.077, 5.329, 0.307], [-1.538, 2.664, 0.307], [0.0, 5.329, 0.307], [0.0, 0.0, 0.307], [1.538, 2.664, 0.307], [-3.077, 5.329, 2.2], [-1.538, 2.664, 2.2], [0.0, 5.329, 2.2], [0.0, 0.0, 2.2], [1.538, 2.664, 2.2], [0.0, 1.776, 2.831], [-4.615, 4.441, 2.831], [-3.077, 7.105, 2.831], [1.538, 4.441, 2.831], [-1.538, 4.441, 2.831], [-0.004, 1.778, 4.729], [-4.611, 4.438, 4.706], [-3.07, 7.105, 4.715], [1.532, 4.433, 4.72], [-1.529, 4.438, 4.721], [1.547, 0.885, 5.323], [-3.072, 3.548, 5.318], [-1.527, 6.216, 5.344], [3.065, 3.549, 5.356], [0.001, 3.55, 5.388], [-3.068, 3.547, 7.186], [-4.6, 6.206, 7.193], [-1.519, 6.215, 7.235], [3.052, 3.545, 7.251], [-0.003, 3.546, 7.313], [0.007, 0.014, 7.8], [-3.058, 5.312, 7.813], [0.03, 5.362, 7.885], [-1.569, 2.656, 7.88], [1.531, 2.609, 7.907], [-0.01, 0.187, 9.64], [-2.961, 5.229, 9.68], [0.279, 5.568, 9.783], [1.515, 2.241, 9.798], [-1.835, 2.71, 9.767], [-2.759, 7.041, 11.288], [-1.225, 4.598, 11.288], [1.395, 3.937, 11.454], [-4.64, 4.927, 11.47], [-0.444, 1.777, 11.503], [1.655, 1.725, 13.28], [-2.357, 5.378, 13.441], [-0.286, 3.517, 13.534], [4.332, 2.605, 13.632], [0.208, 6.087, 13.576], [2.371, 4.381, 13.79], [-4.286, 5.342, 15.46], [-0.075, 1.839, 15.586], [-2.204, 3.645, 15.533], [-1.595, 6.231, 15.82], [2.51, 2.645, 15.781], [0.464, 4.473, 15.896], [0.069, 0.168, 17.684], [-2.009, 1.914, 17.65], [-4.016, 3.743, 17.697], [-3.458, 6.322, 17.951], [0.637, 2.739, 17.976], [-1.388, 4.545, 17.983], [2.798, 2.877, 19.853], [0.788, 4.695, 19.775], [-1.267, 6.502, 19.8], [0.844, 1.081, 20.192], [-1.167, 2.811, 20.131], [-3.233, 4.677, 20.092]]}}], "notes_on_the_results": {"notes": ["the search could add or remove atoms at the chemical potentials given, as if from a reservoir, and the interface energy includes what that gained; had the two crystals been their only source, with pure elements left over, the same cells would give 2.20 J/m², or less if those elements reacted in turn"]}, "run_times": ["structure search with the learned potential PET-MAD, 5 runs (75 to 181 atoms): 282 to 1,101 s each on 16 vCPUs (AMD EPYC, Intel Xeon).", "r²SCAN relaxation in our DFT code, 4 runs (75 to 181 atoms): 129 to 687 s each on 16 vCPUs (AMD EPYC).", "r²SCAN single point in our DFT code (176 atoms): 922 s on 16 vCPUs (AMD EPYC).", "r²SCAN single point in our DFT code, 3 runs (75 to 181 atoms): 44 to 233 s each on 16 vCPUs (AMD EPYC, Intel Xeon)."]}